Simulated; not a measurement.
{"formula": "VW5Mo4", "space_group": "P4/mmm", "property": "Bader charges", "method": {"name": "r²SCAN, with Bader's analysis of the density", "program": "our DFT code", "known_error": "In our tests on over 100 crystals, our DFT code's and VASP's mean charges of an element differed by 0.01 e in the median, and by about 0.3 e at most, in perchlorates, where our DFT code's match a calculation with all the electrons."}, "notes": ["Sites are numbered by element in the order of the structure's list, and are given only where an element's atoms differ by 0.05 e or more.", "A Bader charge is not an oxidation state: in a salt it's usually smaller, and in an alloy it also counts how the atoms share the space.", "Our own script averages the atoms' charges, and gives any maximum of the density on a bond between two like atoms of a non-metal or metalloid to those atoms.", "Electrons between the atoms, as in an electride, count as an atom's unless the density has a maximum there.", "The values leave out spin–orbit coupling."], "values": {"mean_charges_e": {"V": 0.79, "W": -0.2, "Mo": 0.05}, "charges_of_unlike_sites_e": {"W1": -0.06, "W2": -0.4, "W3": -0.07}, "mean_basin_volumes_Å3": {"V": 10.3, "W": 17.0, "Mo": 15.0}}, "structure": {"cell": {"a": 3.145, "c": 15.682}, "sites": [["V", "1a", 0, 0, 0], ["W", "1d", 0.5, 0.5, 0.5], ["W", "2h", 0.5, 0.5, 0.0968], ["W", "2h", 0.5, 0.5, 0.298], ["Mo", "2g", 0, 0, 0.1969], ["Mo", "2g", 0, 0, 0.3989]], "relaxed_in": "r²SCAN", "starting_structure": "a calculated one from the Alexandria database"}, "ground_state": {"method": "r²SCAN", "program": "our DFT code", "energy_above_hull_meV_per_atom": 14, "magnetic_order": "none"}, "run_times": {"this_property": ["Our DFT code, r²SCAN single point with Bader charges (10 atoms, 576 k-points): 43 s on 4 vCPUs (AMD EPYC)."]}}